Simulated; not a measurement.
{"formula": "EuNpO3", "space_group": "Pnma", "property": "effective masses", "method": {"name": "r²SCAN without spin–orbit coupling or phonons, as the bare bands' conductivity masses, averaged over each edge's carriers at 300 K", "program": "The DFT code and BoltzTraP2 26.3.1"}, "notes": ["A carrier's mass is the harmonic mean over directions.", "The distance to the next band is the least at one k-point, among the states within 0.1 eV of the edge.", "A density-of-states mass is that of one band with both spins which would hold as many carriers.", "The moments are held in their order, which a real crystal may have lost at 300 K. Another order, even of nearly the same energy, can halve or double a heavy mass.", "Values are capped at 50 mₑ. A heavier mass is only rough, and the interpolation's noise can make it far too light.", "In reality an actinide's 5f bands are much changed by spin–orbit coupling and by correlation, which are left out, so the figures for any edge that is made of them are only a rough guide.", "r²SCAN puts europium's filled 4f states too high, so the holes here may be theirs where a real crystal's aren't.", "Coordinates of k are in the reciprocal axes of the conventional cell.", "The remaining notes are on the crystal's structure and ground state.", "r²SCAN can make the volume of a compound of divalent Eu 5% too small.", "A partly filled 5f shell has several states in r²SCAN, and a calculation can end in one that is up to 0.1 eV per atom above the lowest, with another gap and another ranking of the magnetic orders.", "The ground state's moments on neptunium are the spins alone, without the orbital moments that spin–orbit coupling brings. The real moments on neptunium, and their order, may be quite different, or they may vanish.", "The ground state's two gaps alone don't show whether spin–orbit coupling has inverted the bands.", "With spin–orbit coupling a gap in r²SCAN is usually too narrow, unless the bands are inverted, so it needn't be nearer the real one than the gap without.", "r²SCAN can choose the wrong magnetic order, or give one to a crystal that really has none."], "caution": "Some of these results are doubtful; see the notes after them.", "structure": {"cell": {"a": 6.137, "b": 8.555, "c": 5.939}, "sites": [["Eu", "4c", 0.0517, 0.25, 0.4826], ["Np", "4a", 0, 0, 0], ["O", "4c", 0.4467, 0.25, 0.6231], ["O", "8d", 0.1993, 0.5667, 0.6974]], "relaxed_in": "r²SCAN", "starting_structure": "a calculated one from the Materials Project"}, "values": {"electron_mass_mₑ": 1.8, "electron_masses_by_direction_mₑ": {"along b": 1.3, "along a": 2.2, "along c": 2.2}, "electron_density_of_states_mass_mₑ": 1.1, "effective_density_of_conduction_states_at_300_K_per_cm3": 2.7e+19, "conduction_bottom_at": "Γ", "distance_to_the_next_conduction_band_of_its_spin_eV": 0.05, "distance_to_the_conduction_bottom_of_the_other_spin_eV": 0.77, "hole_mass_mₑ": "over 50", "hole_masses_by_direction_mₑ": {"along b": "over 50", "along a": "over 50", "along c": "over 50"}, "hole_density_of_states_mass_mₑ": 32, "effective_density_of_valence_states_at_300_K_per_cm3": 4.6e+21, "valence_top_at": "near k = (0.24, 0, 0)", "distance_to_the_next_valence_band_of_its_spin_eV": 0.0, "distance_to_the_valence_top_of_the_other_spin_eV": "over 3"}, "ground_state": {"method": "r²SCAN", "program": "dft", "energy_above_hull_meV_per_atom": 11, "magnetic_order": "ferromagnetic"}, "notes_on_the_results": {"notes": ["Spin–orbit coupling, which is left out, takes much of r²SCAN's gap, so the real masses may be far from these, and even several times lighter.", "Holes, whose edge lies at a point near k = (0.24, 0, 0): 110 mₑ along b, 110 along a and 150 along c, with a harmonic mean of 120. Their density-of-states mass, that of one band with both spins which would hold as many carriers as all their valleys do, is 32.4 mₑ. At the edge's own wavevector, the next band of its spin lies 0.03 eV lower. Among the states within 0.1 eV of the edge, that vertical distance falls to zero. The other spin's edge lies about 3.46 eV lower.", "HSE06 puts the valence top at Γ, so the holes' masses may differ from these.", "The gap of these bands, 0.22 eV, is well under HSE06's, 1.61, so their edges may be other states than the real ones, or have other shapes.", "A check of the slopes at some points suggests that the interpolation makes the holes about 10% too heavy.", "The remaining notes are on the crystal's structure and ground state.", "One compound that might be among its lowest competing phases, Eu₅Np₃O₁₂ (structure by analogy, space group P-62m, with 20 atoms in its primitive cell), went uncalculated, so the energy above the hull may be too low.", "r²SCAN puts europium's filled 4f states too high, so the real gap may be much wider than r²SCAN's. r²SCAN puts the filled 5f levels of neptunium too high and the empty ones too low, so the real gap may be much wider than r²SCAN's, as it was by 1.5 to 2 eV in our tests of three dioxides."], "on_the_method": {"known_error": "We have no test on magnets or on bands as narrow as its holes', whose masses depend strongly on the functional, and whose real carriers often hop as small polarons."}}, "run_times": {"this_property": ["r²SCAN single point with band energies, 6 runs (20 atoms, 144 k-points, spin-polarised): from 75 s (bands at 46 k-points) to 6.8 min (bands at 320 k-points) on 16 vCPUs, summing to 20 min.", "BoltzTraP2, band interpolation and Boltzmann transport (20 atoms, 34 bands, 214 irreducible k-points): 7 s on 4 vCPUs (AMD EPYC).", "Together these used 5.4 vCPU-hours."]}}